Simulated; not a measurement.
{"film": "amorphous In–Ga–Zn oxide (In:Ga:Zn = 1:2:1)", "defect": "an oxygen vacancy", "method": "Plane-wave PAW DFT in VASP 6.6.1, with the potentials In_d, Ga_d_GW, Zn, O and H, at 450 eV, in a periodic amorphous cell of about 72 metal atoms, made self-consistent at the one k-point (¼, ¼, ¼). Each run begins with a rough one in PBEsol, which in a charged cell gives a BRMIX warning, as it starts from neutral atoms. Every run is a single point at a structure that r²SCAN relaxed in our DFT code, in a cell that a learned potential had quenched. A defect's structure is a minimum from a search about one site. It needn't be the lowest there, nor its charge the stable one. The cell has one defect for about 100 O, and a uniform background cancels any charge. Its O are matched to the perfect film's by the least movement, which also names any vacant site, and a distance from the defect is from the nearest of that site and its H. r²SCAN and LAK are meta-GGAs, and HSE06 is a screened hybrid. A quadrupole coupling, as NMR sees it, is C_Q = eQV_zz/h, where V_zz is the largest principal value in size of the electric field gradient at the nucleus, with the atoms at rest and no spin. η is that tensor's asymmetry, from 0 to 1, and near 1 the sign of C_Q means little. Q is 2.85783 for ²H, −25.58 for ¹⁷O, 772 for ¹¹⁵In, 107 for ⁷¹Ga and 122 for ⁶⁷Zn, in mb (Pyykkö, Mol. Phys. 116, 1328, 2018), the last good to 8%. The cores are frozen, so their polarisation is left out. The atoms described are any H, any hydroxyl's O, the nearest metal to any H on metal and, where electrons are trapped, the nearby metal or pair of metals whose spheres gain most s electrons in r²SCAN. Beside an H, those must also match the metals that hold the electrons in our DFT code. If that leaves no O or no metal, the most changed one is added, which is that within 4 Å whose 1s level the defect moves most, up or down. In, Ga and Zn count as bonded to O within 2.65, 2.35 and 2.5 Å, and to H within 2.45, 2.2 and 2.25, and H to O within 1.3.", "film's_making": "The film is modelled by 8 cubic, periodic and stoichiometric cells of 171 atoms, with no surface and no hydrogen of their own. A learned potential cooled each from a melt, at 10 K/ps from 1,900 to 700 K, at no pressure. r²SCAN relaxed the cells to zero pressure, though a cube keeps a shear stress of about 1 GPa, and aged them: it put a vacancy (neutral, and +2) or a proton at each O, or a hydride beside each metal atom, relaxed, undid that and relaxed again, and kept any form that was over 0.04 eV lower with no O–O or metal–metal bond. A wider search can still find lower ones. A sputtered or ALD film isn't made so, and its structure may differ.", "known_errors": "Against PySCF's r²SCAN with all electrons in 11 small molecules, the gradients at In, Ga and Zn were on average 10 to 12% too small with the usual potentials, and 2 to 4% with semicore ones, which free the next s and p shells. With either they were about 4% too small at O, and 3% too large at H. In four cells of amorphous InGaZnO₄, semicore potentials raised In's by 10%, Ga's by 9% and Zn's by 4%. No value here is corrected for that. In five defects' cells with the usual potentials, a cutoff of 600 eV or four k-points moved an element's in r²SCAN by under 1% on average. No larger cell was tried, and no second code has repeated a film.", "lab_check": "Against seven measured couplings of Zn, Ga and O in crystalline oxides and hydroxides, r²SCAN's median miss was 20%, which misses our bar of 15%, LAK's 20% and HSE06's 18%. r²SCAN's were 20 to 26% too small at three Ga, 43% at the one Zn, and up to 17% too large at three O. With semicore potentials, which we tried afterwards, its median miss was 18%. We found none at In or H, or in a film.", "series": "Quadrupole couplings: oxygen vacancies in amorphous In–Ga–Zn oxide (In:Ga:Zn = 1:2:1)", "cell": {"name": "cell 2, site 124", "atoms_with_no_defect": "In18 Ga36 Zn18 O99", "side_Å": 12.88, "film's_density_g/cm³": 5.66}, "charge": "+2", "metals_about_the_vacant_site_in_the_perfect_film": "Ga2Zn", "atoms_within_4_Å_of_the_defect_or_described_below,_by_their_numbers_in_this_cell,_xyz_in_Å": "the vacant site: 0.00 0.00 0.00; Zn 64: 1.35 -0.46 -1.56; O 120: 2.51 -0.64 -0.07; Ga 19: -2.27 -1.43 0.22; O 167: -1.56 -1.23 1.88; O 93: 1.06 1.21 2.27; O 84: 1.28 1.32 -2.17; O 97: 0.75 -2.69 0.81; Ga 47: 0.53 2.60 1.24; O 123: -2.92 0.32 -0.21; O 85: -0.94 2.93 0.30; O 105: -1.75 -2.40 -1.23; Ga 50: -2.51 1.99 0.56; Ga 43: -0.01 -2.12 2.50; O 91: 1.01 -2.10 -2.32; Ga 48: 2.46 -2.03 1.14; O 138: 2.23 2.60 0.38; O 99: -2.31 1.71 2.39; Ga 46: 2.65 2.28 -1.38", "about_this_form": ["A wider search in r²SCAN has since found a lower form at this site and charge.", "The film doesn't go back once this defect is undone, so its changes include a lasting rearrangement."], "nuclei": [{"nucleus": "¹⁷O of atom 105", "is": "the most changed O within 4 Å", "neighbours_(and_how_many_O_each_metal_has)": "Ga at 1.82 Å (4 O), In at 2.06 Å (4 O), In at 2.24 Å (5 O)", "from_the_defect_Å": 3.21, "in_the_perfect_film": "Ga at 1.84 Å (4 O), In at 2.14 Å (4 O), In at 2.26 Å (5 O)", "moved_from_there_Å": 0.29, "in_the_perfect_film_in_r²SCAN": {"C_Q_MHz": -3.92, "η": 0.98}, "C_Q_MHz": {"r²SCAN": 4.72, "LAK": 4.45, "HSE06": 4.93}, "η": {"r²SCAN": 0.93, "LAK": 0.93, "HSE06": 0.91}}, {"nucleus": "⁶⁷Zn of atom 64", "is": "the most changed metal within 4 Å", "neighbours": "O at 1.84, 1.88 and 1.90 Å; nearest metal Zn at 3.02 Å", "from_the_defect_Å": 2.11, "in_the_perfect_film": "O at 1.89, 1.97, 1.98 and 2.00 Å; nearest metal Ga at 3.07 Å", "moved_from_there_Å": 0.29, "in_the_perfect_film_in_r²SCAN": {"C_Q_MHz": -12.0, "η": 0.96}, "C_Q_MHz": {"r²SCAN": 56.0, "LAK": 56.9, "HSE06": 56.6}, "η": {"r²SCAN": 0.25, "LAK": 0.24, "HSE06": 0.28}}], "other_atoms_within_4_Å": {"columns": "the atom (and its neighbours), its distance from the defect in Å, C_Q in MHz in the perfect film in r²SCAN, the same here in r²SCAN, LAK and HSE06, and η here in r²SCAN", "rows": ["O 120 (Ga2Zn) 2.59 5.20 4.67 4.38 4.87 0.45", "Ga 19 (4 O) 2.69 13.3 -23.5 -23.6 -24.5 0.54", "O 167 (InGa2) 2.74 5.20 4.93 4.55 5.18 0.33", "O 93 (Ga2Zn, was Ga3) 2.78 5.51 4.03 3.76 4.18 0.63", "O 84 (InGaZn) 2.84 4.78 5.34 4.93 5.55 0.08", "O 97 (Ga3) 2.90 4.10 4.50 4.24 4.62 0.71", "Ga 47 (4 O) 2.93 19.2 -34.0 -34.1 -35.6 0.49", "O 123 (Ga3) 2.95 5.79 5.85 5.44 6.06 0.57", "O 85 (Ga2, was Ga3) 3.10 5.52 -4.48 -4.21 -4.68 0.81", "Ga 50 (4 O) 3.25 7.5 10.7 10.7 11.2 0.67", "Ga 43 (5 O) 3.27 -15.1 10.9 11.0 11.2 0.54", "O 91 (InZn2) 3.29 5.34 4.81 4.51 4.96 0.56", "Ga 48 (4 O) 3.39 19.9 23.9 24.0 24.8 0.29", "O 138 (Ga3) 3.45 4.99 5.60 5.37 5.74 0.57", "O 99 (InGa2) 3.74 6.35 5.61 5.23 5.86 0.21", "Ga 46 (4 O) 3.76 -12.3 -10.6 -10.5 -10.8 0.41"]}, "run_times": ["r²SCAN ground state, with core levels and field gradients, in VASP, 2 runs (170 to 171 atoms): 584 to 745 s each on 16 vCPUs (AMD EPYC, Intel Xeon).", "LAK ground state, with core levels and field gradients, in VASP (170 atoms): 911 s on 16 vCPUs (Intel Xeon).", "HSE06 ground state, with core levels and field gradients, in VASP (170 atoms): 5,339 s on 16 vCPUs (Intel Xeon)."]}